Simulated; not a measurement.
{"formula": "NdTe2", "space_group": "P4/nmm", "property": "relaxed structure and ground state", "method": {"name": "LDA", "program": "our DFT code", "in_general": "The crystal is relaxed with density functional theory in our DFT code, a plane-wave PAW code, using LDA, the local density approximation, with spin. DFT starts from a learned potential's guess (PET-MAD or PET-OMat) where that lies near the starting structure, and from the starting structure too where the guess goes far. A few collinear magnetic orders are tried wherever a moment survives, and the relaxation keeps the starting symmetry unless such an order lowers it. All this is at 0 K, for perfectly ordered crystals, without zero-point energy, spin–orbit coupling, a Hubbard U or long-range dispersion forces.", "caveats": ["Holding 4f in the core can leave false steps in formation energy against La and Lu, which keep it in the valence. We haven't measured them in LDA. A frozen 4f shell overstates the lanthanides' contraction. In our r²SCAN tests against measured cells, insulators' volumes were typically 2% too large with Pr or Nd and 1 to 2% too small with Dy to Tm, against 0.5% too large with Y, La or Lu.", "Its PAW files were made for PBE, and in tests two programs' LDA formation energies typically differed by 0.01 eV per atom, and by 0.02 in oxides.", "Our PAW files hold the 4f electrons of Nd in the core, as those of a trivalent ion, so its 4f moments and levels are left out unless a method treats that shell by name."]}, "notes": ["Nd is calculated as trivalent, with its 4f electrons held in the core, so their moment and levels are left out. Its PAW file is pslibrary's, regenerated by Quantum ESPRESSO 7.5's atomic code with an added f projector that was set by agreement with VASP.", "Holding 4f in the core can leave false steps in formation energy against La and Lu, which keep it in the valence. We haven't measured them in LDA. A frozen 4f shell overstates the lanthanides' contraction. In our r²SCAN tests against measured cells, insulators' volumes were typically 2% too large with Pr or Nd and 1 to 2% too small with Dy to Tm, against 0.5% too large with Y, La or Lu."], "structure": {"origin_choice": 2, "cell": {"a": 4.407, "c": 8.938}, "sites": [["Nd", "2c", 0.25, 0.25, 0.2712], ["Te", "2a", 0.75, 0.25, 0], ["Te", "2c", 0.25, 0.25, 0.6307]], "relaxed_in": "LDA", "starting_structure": "a calculated one from the Materials Project", "before_relaxation": {"space_group": "P4/nmm", "origin_choice": 2, "cell": {"a": 4.514, "c": 9.171}, "sites": [["Nd", "2c", 0.25, 0.25, 0.2721], ["Te", "2a", 0.75, 0.25, 0], ["Te", "2c", 0.25, 0.25, 0.6297]]}}, "values": {"volume_Å3_per_atom": 28.93, "density_g_per_cm3": 7.64, "formation_energy_eV_per_atom": -1.303, "band_gap_eV": 0.0, "magnetic_order_without_4f_moments": "none"}, "notes_on_the_results": {"notes": ["Relaxed NdTe₂: space group P4/nmm, 6 atoms in the primitive cell, 28.93 Å³ per atom, 7.64 g/cm³", "Neighbours: Nd has 9 Te (1 at 3.21, 4 at 3.24 and 4 at 3.28 Å). Te1 has 4 Te at 3.12 Å and 4 Nd at 3.28 Å. Te2 has 5 Nd (1 at 3.21 and 4 at 3.24 Å).", "Formation energy: −1.303 eV per atom, from double hcp Nd (space group P6_3/mmc) and trigonal Te (space group P3_121).", "Magnetism: no moments. No lower state came from starting with parallel spins. Nd's 4f moment is left out, since its 4f electrons are held in the core.", "Band gap (LDA): none, so it is a metal. The density of states at the Fermi level, averaged over about 0.1 eV, is 0.21 per eV per atom."]}, "run_times": {"this_calculation": ["The learned potential PET-OMat, first guess at the structure, which DFT may not use (6 atoms): 10 s on 4 vCPUs (AMD EPYC).", "Our DFT code, LDA single point, 5 runs (6 atoms): from 3 s (192 k-points, light settings) to 8 s (192 k-points, spin-polarised, light settings) on 4 vCPUs (AMD EPYC), summing to 28 s.", "Our DFT code, LDA relaxation, 2 runs (6 atoms): 15 s (216 k-points, 5 steps) and 21 s (512 k-points, 4 steps) on 4 vCPUs (AMD EPYC).", "Our DFT code, LDA single point with band energies (6 atoms, 294 k-points, bands at 144 k-points): 11 s on 4 vCPUs (AMD EPYC).", "Together these used 5.7 vCPU-minutes."]}}